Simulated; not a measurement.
{"material": "amorphous Hf₀.₆Al₀.₄O₁.₈ on Si", "family": "amorphous insulators on silicon, germanium and other cubic channels", "design": {"channel": "Si", "host": "Hf", "guest": "Al", "share": 0.4, "nitrogen": 0}, "what": "one periodic stack of amorphous Hf₀.₆Al₀.₄O₁.₈ and Si(001), with two interfaces", "formula": "Al16Hf24O88Si88", "method": "A stack is periodic, with two abrupt interfaces on Si(001), and has no native oxide, interlayer, hydrogen or fixed charge. The insulator has just enough extra anions to take the electrons of the faces' cut bonds. The insulator was melted and quenched between the faces by the learned potential PET-MAD, with every mass set to 25 u, under restraints that keep the channel whole, its back bonds free of anions, the anions apart and the film unpolarised. Then r²SCAN relaxed it for up to about eight steps at one k-point, with the channel's inner planes held, and lined up the two sides by the potentials at their atoms. The insulator's edges are medians over 6 cells of the glass alone, which PET-MAD quenched and r²SCAN relaxed. They are from PBE0 with 1/ε∞ of exact exchange, in one snapshot of PET-MAD's zero-point and 300 K vibrations. The channel's edges are HSE06's at r²SCAN's lattice, with the valence edge raised as spin–orbit coupling raises r²SCAN's. The code is our DFT code, but for the channel's lattice and spin–orbit shift and the glass's ε∞, which are VASP's.", "check_against_measurements": {"summary": "This method failed its check, against internal photoemission from one group on 12 channels and photoemission from seven groups on silicon. Between channels, a change in the insulator's conduction edge over the channel's valence edge was 0.68 eV off (root mean square), where 0.5 was allowed and predicting no change gives 0.70. A change of insulator was 0.69 eV off for electrons, against 0.64, and 0.87 for holes, against 0.92. Without silica, both were about twice as far off as predicting no change. Against internal photoemission, the conduction edges of insulators other than silica lay 0.5 eV too low on silicon, on average, and 0.5 eV too high on germanium. Barriers for holes were 0.7 eV too high on average, and Al₂O₃'s and HfO₂'s on silicon 0.9 to 2.3 eV too high. Nine of the alloy channels weren't compared, SiGe among them. The channel's gap, which the barrier for electrons subtracts, is unchecked, as are the density, the permittivity and the bonds.", "properties": {}}, "caveats": ["The potential feels no long-range field, and it sets where the ions near the interface end up, and so the interface's dipole. Melting eight pairs again in r²SCAN moved their mean barriers by up to 0.7 eV, and the standard errors leave that out.", "A stack has a gap if r²SCAN gives it over 0.3 eV at its one k-point. The others are averaged in, and the mean is unsound if they are the majority.", "By our own rule, a cell is partly crystallised if its cations' strongest Bragg peak is over half a perfect crystal's. Glassy ones have 0.15 to 0.4 of it, and some lie between.", "The hybrid's gaps of these glasses can miss those of real films by about 2 eV either way. Silica's is 9.9 eV against a measured 8.9 (Afanas'ev and Stesmans, 2000)."], "against_photoemission": "This very pair wasn't compared. In the check's Al₂Hf₂O₇ on Si, the insulator's conduction edge over the channel's valence edge is 0.76 eV below one group's measured value, and the barrier for holes is 1.77 eV above one group's measured value. This design may miss by another amount.", "this_stack": {"electron_barrier_ev": 1.338, "hole_barrier_ev": 4.142, "r2scan_gap_at_one_k_point_ev": 1.153}, "mean_of_all_stacks": {"electron_barrier_ev": 1.325, "hole_barrier_ev": 4.142, "percent_with_a_gap": 100.0}, "partly_crystallised": false, "strongest_bragg_peak_of_the_cations": 0.249, "mean_atom_of_the_channel_faces": {"bonds_to_insulator_anions": 2.0, "bonds_to_insulator_cations": 0.062, "bonds_along_the_face": 0.0, "share_with_under_four_bonds": 0.0}, "largest_force_left_ev_angstrom": 0.088, "quench_ps": 14.1, "structure_from_learned_potential": {"lattice_angstrom": [[10.88, 0.0, 0.0], [0.0, 10.88, 0.0], [0.0, 0.0, 29.718]], "sites_fractional": [["Si", 0.9973, 0.019, 0.4613], ["Si", 0.2093, 0.2209, 0.461], ["Si", 0.9658, 0.4738, 0.4541], ["Si", 0.2734, 0.7743, 0.4639], ["Si", 0.4712, 0.9959, 0.4628], ["Si", 0.7543, 0.2769, 0.4554], ["Si", 0.5248, 0.5205, 0.454], ["Si", 0.7224, 0.734, 0.4655], ["Si", 0.1161, 0.3686, 0.4123], ["Si", 0.3649, 0.1296, 0.4144], ["Si", 0.1183, 0.8752, 0.4182], ["Si", 0.3704, 0.6277, 0.4149], ["Si", 0.6264, 0.3838, 0.4065], ["Si", 0.8667, 0.1286, 0.4129], ["Si", 0.6221, 0.8838, 0.4189], ["Si", 0.8655, 0.6303, 0.4146], ["Si", 0.9952, 0.2463, 0.3654], ["Si", 0.2459, 0.997, 0.3683], ["Si", 0.9991, 0.7508, 0.3692], ["Si", 0.248, 0.4979, 0.3685], ["Si", 0.4956, 0.2499, 0.3671], ["Si", 0.7471, 0.9978, 0.3683], ["Si", 0.5007, 0.7528, 0.369], ["Si", 0.7533, 0.5066, 0.364], ["Si", 0.125, 0.125, 0.3203], ["Si", 0.375, 0.375, 0.3203], ["Si", 0.125, 0.625, 0.3203], ["Si", 0.375, 0.875, 0.3203], ["Si", 0.625, 0.125, 0.3203], ["Si", 0.875, 0.375, 0.3203], ["Si", 0.625, 0.625, 0.3203], ["Si", 0.875, 0.875, 0.3203], ["Si", 0.0, 0.0, 0.2746], ["Si", 0.25, 0.25, 0.2746], ["Si", 0.0, 0.5, 0.2746], ["Si", 0.25, 0.75, 0.2746], ["Si", 0.5, 0.0, 0.2746], ["Si", 0.75, 0.25, 0.2746], ["Si", 0.5, 0.5, 0.2746], ["Si", 0.75, 0.75, 0.2746], ["Si", 0.125, 0.375, 0.2288], ["Si", 0.375, 0.125, 0.2288], ["Si", 0.125, 0.875, 0.2288], ["Si", 0.375, 0.625, 0.2288], ["Si", 0.625, 0.375, 0.2288], ["Si", 0.875, 0.125, 0.2288], ["Si", 0.625, 0.875, 0.2288], ["Si", 0.875, 0.625, 0.2288], ["Si", 0.0, 0.25, 0.183], ["Si", 0.25, 0.0, 0.183], ["Si", 0.0, 0.75, 0.183], ["Si", 0.25, 0.5, 0.183], ["Si", 0.5, 0.25, 0.183], ["Si", 0.75, 0.0, 0.183], ["Si", 0.5, 0.75, 0.183], ["Si", 0.75, 0.5, 0.183], ["Si", 0.125, 0.125, 0.1373], ["Si", 0.375, 0.375, 0.1373], ["Si", 0.125, 0.625, 0.1373], ["Si", 0.375, 0.875, 0.1373], ["Si", 0.625, 0.125, 0.1373], ["Si", 0.875, 0.375, 0.1373], ["Si", 0.625, 0.625, 0.1373], ["Si", 0.875, 0.875, 0.1373], ["Si", 0.0068, 0.9949, 0.0925], ["Si", 0.2493, 0.2523, 0.0918], ["Si", 0.0002, 0.5016, 0.0906], ["Si", 0.2503, 0.7515, 0.0899], ["Si", 0.5011, 0.0011, 0.0901], ["Si", 0.7497, 0.2495, 0.0914], ["Si", 0.5022, 0.4988, 0.0917], ["Si", 0.7515, 0.7521, 0.092], ["Si", 0.1297, 0.3811, 0.045], ["Si", 0.3784, 0.1325, 0.0458], ["Si", 0.1291, 0.8771, 0.0421], ["Si", 0.3826, 0.6292, 0.0461], ["Si", 0.6236, 0.3708, 0.0449], ["Si", 0.888, 0.1287, 0.05], ["Si", 0.6349, 0.8818, 0.0449], ["Si", 0.88, 0.6328, 0.0456], ["Si", 0.0261, 0.2318, 0.0022], ["Si", 0.238, 0.03, 0.9998], ["Si", 0.9832, 0.7727, 0.9958], ["Si", 0.2753, 0.4887, 0.0008], ["Si", 0.4763, 0.2741, 0.9963], ["Si", 0.7885, 0.992, 0.0031], ["Si", 0.5298, 0.7346, 0.0014], ["Si", 0.7375, 0.5161, 0.0054], ["O", 0.677, 0.9707, 0.5737], ["O", 0.1006, 0.5717, 0.6724], ["O", 0.5162, 0.221, 0.9483], ["O", 0.9309, 0.4114, 0.6635], ["O", 0.2735, 0.3468, 0.8077], ["O", 0.9414, 0.1764, 0.7613], ["Hf", 0.9406, 0.0202, 0.8124], ["O", 0.8994, 0.6757, 0.7502], ["O", 0.4986, 0.4395, 0.7939], ["Al", 0.0412, 0.7744, 0.7748], ["Al", 0.3433, 0.8001, 0.8053], ["O", 0.1776, 0.9712, 0.5949], ["Al", 0.474, 0.7553, 0.6198], ["O", 0.7559, 0.7628, 0.5206], ["O", 0.5136, 0.0538, 0.7619], ["O", 0.8779, 0.064, 0.5866], ["Hf", 0.538, 0.9107, 0.7157], ["O", 0.6284, 0.6373, 0.8066], ["O", 0.2669, 0.207, 0.6344], ["O", 0.6248, 0.6191, 0.9862], ["Al", 0.2667, 0.5796, 0.6651], ["O", 0.7788, 0.4811, 0.955], ["O", 0.7603, 0.0547, 0.9535], ["Al", 0.6145, 0.4944, 0.8351], ["O", 0.2539, 0.5015, 0.5481], ["O", 0.0995, 0.6412, 0.582], ["O", 0.0064, 0.8375, 0.6673], ["O", 0.5815, 0.0086, 0.895], ["O", 0.2638, 0.7711, 0.9027], ["Hf", 0.8168, 0.4095, 0.6045], ["O", 0.9277, 0.8433, 0.5878], ["O", 0.4632, 0.7962, 0.7638], ["O", 0.4836, 0.4374, 0.4974], ["O", 0.0946, 0.3269, 0.7141], ["O", 0.6712, 0.9655, 0.6728], ["Hf", 0.9667, 0.6973, 0.6256], ["O", 0.2042, 0.8444, 0.7783], ["O", 0.9805, 0.9198, 0.7496], ["O", 0.122, 0.0727, 0.7988], ["O", 0.5025, 0.1792, 0.8405], ["O", 0.4895, 0.0423, 0.5142], ["Hf", 0.5846, 0.0062, 0.8216], ["O", 0.5341, 0.7507, 0.6748], ["Al", 0.0865, 0.5034, 0.5488], ["Al", 0.6576, 0.6362, 0.6618], ["O", 0.1061, 0.1181, 0.477], ["O", 0.7048, 0.2619, 0.5882], ["O", 0.6973, 0.8655, 0.8416], ["Al", 0.3577, 0.3898, 0.5291], ["O", 0.6032, 0.6762, 0.5989], ["Hf", 0.4517, 0.2548, 0.7791], ["O", 0.4886, 0.3134, 0.6991], ["Al", 0.83, 0.9257, 0.5496], ["O", 0.956, 0.2639, 0.9557], ["Hf", 0.773, 0.7409, 0.7979], ["Hf", 0.9948, 0.5088, 0.7319], ["O", 0.8473, 0.5939, 0.59], ["Al", 0.6828, 0.5844, 0.9256], ["Hf", 0.3063, 0.0233, 0.6351], ["Hf", 0.4239, 0.2951, 0.6356], ["O", 0.8977, 0.9967, 0.8831], ["O", 0.2602, 0.7391, 0.5164], ["Al", 0.1587, 0.6571, 0.9197], ["O", 0.305, 0.9969, 0.9526], ["Al", 0.5733, 0.1774, 0.8972], ["O", 0.377, 0.8808, 0.4658], ["Hf", 0.8045, 0.2788, 0.8028], ["O", 0.749, 0.7265, 0.9146], ["Al", 0.6152, 0.3359, 0.5418], ["Hf", 0.3908, 0.8869, 0.9111], ["Hf", 0.9181, 0.2297, 0.697], ["Hf", 0.8745, 0.1748, 0.9064], ["Hf", 0.2135, 0.0014, 0.7405], ["O", 0.7438, 0.2413, 0.6732], ["O", 0.3456, 0.5823, 0.7148], ["O", 0.0364, 0.7236, 0.9494], ["O", 0.4992, 0.7972, 0.953], ["O", 0.4287, 0.897, 0.5982], ["O", 0.1131, 0.6264, 0.7678], ["O", 0.2898, 0.4319, 0.641], ["O", 0.2657, 0.2782, 0.5067], ["O", 0.4139, 0.9069, 0.8418], ["O", 0.5795, 0.5192, 0.8902], ["O", 0.6856, 0.4739, 0.6468], ["Al", 0.2529, 0.6611, 0.5655], ["O", 0.6242, 0.5635, 0.7183], ["O", 0.0428, 0.4186, 0.7911], ["O", 0.0252, 0.5348, 0.4983], ["O", 0.1264, 0.5731, 0.871], ["O", 0.365, 0.9538, 0.6962], ["O", 0.8747, 0.8769, 0.9828], ["O", 0.7091, 0.8543, 0.7508], ["O", 0.912, 0.963, 0.5006], ["O", 0.3742, 0.3811, 0.9876], ["O", 0.9412, 0.8179, 0.8215], ["O", 0.7011, 0.471, 0.5498], ["Hf", 0.1144, 0.3518, 0.6419], ["O", 0.7617, 0.4351, 0.8286], ["Hf", 0.0188, 0.9964, 0.6256], ["O", 0.2906, 0.1704, 0.7508], ["Hf", 0.8426, 0.8766, 0.7011], ["O", 0.8407, 0.3846, 0.7407], ["O", 0.951, 0.2089, 0.8458], ["O", 0.6412, 0.2706, 0.7666], ["O", 0.0231, 0.1944, 0.6406], ["O", 0.6684, 0.2435, 0.4979], ["Hf", 0.1305, 0.2541, 0.7795], ["Al", 0.7124, 0.6325, 0.5569], ["Al", 0.5208, 0.0052, 0.5687], ["O", 0.3297, 0.6754, 0.6187], ["O", 0.7588, 0.0823, 0.8093], ["O", 0.1286, 0.1281, 0.9879], ["O", 0.1504, 0.0257, 0.6804], ["O", 0.4909, 0.1162, 0.6156], ["O", 0.2222, 0.5545, 0.9578], ["O", 0.6188, 0.6248, 0.4774], ["Hf", 0.7303, 0.0968, 0.6248], ["O", 0.3438, 0.6396, 0.812], ["O", 0.8002, 0.7178, 0.666], ["Hf", 0.6623, 0.3811, 0.7104], ["O", 0.8649, 0.3715, 0.4718], ["Hf", 0.4761, 0.6064, 0.7584], ["Hf", 0.7491, 0.9005, 0.906], ["Hf", 0.1968, 0.5236, 0.8164], ["O", 0.4661, 0.342, 0.5713], ["O", 0.0195, 0.3952, 0.5841], ["O", 0.719, 0.2353, 0.8844], ["O", 0.879, 0.047, 0.6752]]}, "structure_after_r2scan": {"lattice_angstrom": [[10.88, 0.0, 0.0], [0.0, 10.88, 0.0], [0.0, 0.0, 29.718]], "sites_fractional": [["Si", 0.9967, 0.0169, 0.4593], ["Si", 0.2073, 0.2187, 0.4592], ["Si", 0.9655, 0.4726, 0.4524], ["Si", 0.2732, 0.7719, 0.4619], ["Si", 0.4706, 0.9928, 0.4608], ["Si", 0.7553, 0.275, 0.453], ["Si", 0.5242, 0.5175, 0.4526], ["Si", 0.7209, 0.7305, 0.4635], ["Si", 0.1161, 0.3686, 0.4116], ["Si", 0.364, 0.1283, 0.4139], ["Si", 0.1182, 0.8734, 0.4177], ["Si", 0.3698, 0.6253, 0.4143], ["Si", 0.6258, 0.3821, 0.4054], ["Si", 0.8669, 0.1268, 0.4117], ["Si", 0.6225, 0.8831, 0.4182], ["Si", 0.8653, 0.6297, 0.4139], ["Si", 0.9951, 0.246, 0.3648], ["Si", 0.2455, 0.9957, 0.3677], ["Si", 0.999, 0.7501, 0.3684], ["Si", 0.2477, 0.4968, 0.3677], ["Si", 0.4945, 0.2484, 0.3664], ["Si", 0.7472, 0.997, 0.3672], ["Si", 0.5007, 0.7516, 0.3686], ["Si", 0.7527, 0.5058, 0.3634], ["Si", 0.125, 0.125, 0.3203], ["Si", 0.375, 0.375, 0.3203], ["Si", 0.125, 0.625, 0.3203], ["Si", 0.375, 0.875, 0.3203], ["Si", 0.625, 0.125, 0.3203], ["Si", 0.875, 0.375, 0.3203], ["Si", 0.625, 0.625, 0.3203], ["Si", 0.875, 0.875, 0.3203], ["Si", 0.0, 0.0, 0.2746], ["Si", 0.25, 0.25, 0.2746], ["Si", 0.0, 0.5, 0.2746], ["Si", 0.25, 0.75, 0.2746], ["Si", 0.5, 0.0, 0.2746], ["Si", 0.75, 0.25, 0.2746], ["Si", 0.5, 0.5, 0.2746], ["Si", 0.75, 0.75, 0.2746], ["Si", 0.125, 0.375, 0.2288], ["Si", 0.375, 0.125, 0.2288], ["Si", 0.125, 0.875, 0.2288], ["Si", 0.375, 0.625, 0.2288], ["Si", 0.625, 0.375, 0.2288], ["Si", 0.875, 0.125, 0.2288], ["Si", 0.625, 0.875, 0.2288], ["Si", 0.875, 0.625, 0.2288], ["Si", 0.0, 0.25, 0.183], ["Si", 0.25, 0.0, 0.183], ["Si", 0.0, 0.75, 0.183], ["Si", 0.25, 0.5, 0.183], ["Si", 0.5, 0.25, 0.183], ["Si", 0.75, 0.0, 0.183], ["Si", 0.5, 0.75, 0.183], ["Si", 0.75, 0.5, 0.183], ["Si", 0.125, 0.125, 0.1373], ["Si", 0.375, 0.375, 0.1373], ["Si", 0.125, 0.625, 0.1373], ["Si", 0.375, 0.875, 0.1373], ["Si", 0.625, 0.125, 0.1373], ["Si", 0.875, 0.375, 0.1373], ["Si", 0.625, 0.625, 0.1373], ["Si", 0.875, 0.875, 0.1373], ["Si", 0.0072, 0.994, 0.0921], ["Si", 0.2503, 0.2505, 0.0911], ["Si", 0.0023, 0.499, 0.0901], ["Si", 0.2513, 0.7494, 0.0894], ["Si", 0.5019, 0.9997, 0.0899], ["Si", 0.7511, 0.2474, 0.0909], ["Si", 0.503, 0.4979, 0.0912], ["Si", 0.7534, 0.7497, 0.0914], ["Si", 0.1297, 0.3774, 0.0431], ["Si", 0.3787, 0.1287, 0.0447], ["Si", 0.1279, 0.8744, 0.0414], ["Si", 0.3827, 0.6268, 0.0444], ["Si", 0.6235, 0.3673, 0.0442], ["Si", 0.8883, 0.1256, 0.0483], ["Si", 0.6345, 0.8786, 0.044], ["Si", 0.8806, 0.6282, 0.0445], ["Si", 0.028, 0.2255, 0.0001], ["Si", 0.2383, 0.025, 0.9991], ["Si", 0.9834, 0.7674, 0.9949], ["Si", 0.2774, 0.484, 0.9994], ["Si", 0.4768, 0.2703, 0.9955], ["Si", 0.789, 0.9856, 0.0024], ["Si", 0.5332, 0.7299, 0.9998], ["Si", 0.7381, 0.5108, 0.0045], ["O", 0.6753, 0.9615, 0.5715], ["O", 0.1004, 0.5602, 0.6711], ["O", 0.5178, 0.2158, 0.9472], ["O", 0.93, 0.4003, 0.661], ["O", 0.2736, 0.3379, 0.8048], ["O", 0.9406, 0.1676, 0.7597], ["Hf", 0.9388, 0.0101, 0.8116], ["O", 0.8975, 0.666, 0.7489], ["O", 0.4996, 0.4281, 0.7913], ["Al", 0.0402, 0.764, 0.7738], ["Al", 0.3432, 0.7876, 0.8051], ["O", 0.1765, 0.9612, 0.5937], ["Al", 0.4737, 0.7462, 0.6179], ["O", 0.7565, 0.7573, 0.5188], ["O", 0.5126, 0.0419, 0.7608], ["O", 0.8748, 0.0553, 0.5855], ["Hf", 0.5374, 0.8994, 0.7149], ["O", 0.625, 0.6281, 0.8047], ["O", 0.2673, 0.1963, 0.6324], ["O", 0.6275, 0.6143, 0.984], ["Al", 0.2654, 0.5696, 0.6629], ["O", 0.7784, 0.4711, 0.9542], ["O", 0.7587, 0.047, 0.9521], ["Al", 0.613, 0.4849, 0.8332], ["O", 0.2547, 0.4971, 0.5463], ["O", 0.0987, 0.6345, 0.5806], ["O", 0.0043, 0.8283, 0.6651], ["O", 0.5805, 0.0018, 0.8935], ["O", 0.2669, 0.7614, 0.8997], ["Hf", 0.816, 0.4012, 0.6018], ["O", 0.9267, 0.8359, 0.5853], ["O", 0.4602, 0.7841, 0.762], ["O", 0.4836, 0.4325, 0.4959], ["O", 0.0935, 0.317, 0.7117], ["O", 0.6704, 0.9546, 0.6718], ["Hf", 0.9633, 0.6904, 0.6226], ["O", 0.204, 0.8333, 0.7779], ["O", 0.9825, 0.9086, 0.7476], ["O", 0.1205, 0.0638, 0.7965], ["O", 0.5005, 0.1705, 0.8388], ["O", 0.4892, 0.0392, 0.5125], ["Hf", 0.5839, 0.9968, 0.8211], ["O", 0.5339, 0.7406, 0.6728], ["Al", 0.0876, 0.4968, 0.5469], ["Al", 0.6568, 0.6259, 0.6601], ["O", 0.1039, 0.1168, 0.4755], ["O", 0.7041, 0.2534, 0.586], ["O", 0.6961, 0.8562, 0.841], ["Al", 0.3577, 0.3847, 0.5273], ["O", 0.6015, 0.6654, 0.5967], ["Hf", 0.4509, 0.2434, 0.7773], ["O", 0.4885, 0.3027, 0.6968], ["Al", 0.8286, 0.9189, 0.5471], ["O", 0.9569, 0.2544, 0.9529], ["Hf", 0.7719, 0.7298, 0.7985], ["Hf", 0.993, 0.4991, 0.7306], ["O", 0.845, 0.5859, 0.5872], ["Al", 0.6836, 0.5732, 0.9239], ["Hf", 0.3053, 0.0132, 0.6337], ["Hf", 0.4229, 0.2859, 0.6334], ["O", 0.8904, 0.985, 0.8814], ["O", 0.2581, 0.7341, 0.5144], ["Al", 0.1596, 0.6503, 0.9186], ["O", 0.3057, 0.9853, 0.952], ["Al", 0.5712, 0.1703, 0.896], ["O", 0.3786, 0.8762, 0.4653], ["Hf", 0.8032, 0.2675, 0.8018], ["O", 0.7532, 0.7116, 0.9096], ["Al", 0.6138, 0.3268, 0.5392], ["Hf", 0.3919, 0.8785, 0.91], ["Hf", 0.9175, 0.2195, 0.6951], ["Hf", 0.8699, 0.1631, 0.906], ["Hf", 0.2118, 0.9884, 0.739], ["O", 0.743, 0.232, 0.6712], ["O", 0.346, 0.5707, 0.7121], ["O", 0.0399, 0.7201, 0.9486], ["O", 0.5076, 0.7912, 0.95], ["O", 0.4283, 0.8882, 0.5964], ["O", 0.1118, 0.6163, 0.7666], ["O", 0.289, 0.4222, 0.6386], ["O", 0.2643, 0.2747, 0.5052], ["O", 0.416, 0.8962, 0.8402], ["O", 0.5794, 0.5088, 0.8883], ["O", 0.6868, 0.4645, 0.6451], ["Al", 0.2515, 0.6563, 0.5636], ["O", 0.622, 0.5528, 0.716], ["O", 0.0425, 0.4074, 0.7889], ["O", 0.0251, 0.5316, 0.497], ["O", 0.124, 0.5665, 0.8698], ["O", 0.3643, 0.943, 0.6945], ["O", 0.8718, 0.8689, 0.9799], ["O", 0.7087, 0.8404, 0.7499], ["O", 0.9108, 0.9607, 0.4988], ["O", 0.3761, 0.3774, 0.9849], ["O", 0.9413, 0.8093, 0.8201], ["O", 0.6994, 0.462, 0.5478], ["Hf", 0.1131, 0.3426, 0.6399], ["O", 0.7602, 0.4268, 0.8252], ["Hf", 0.0174, 0.9883, 0.624], ["O", 0.2904, 0.1581, 0.7485], ["Hf", 0.842, 0.8656, 0.7001], ["O", 0.8399, 0.3745, 0.7384], ["O", 0.9468, 0.1945, 0.8447], ["O", 0.6411, 0.2579, 0.7648], ["O", 0.021, 0.1856, 0.638], ["O", 0.6704, 0.2371, 0.4955], ["Hf", 0.1318, 0.2438, 0.7767], ["Al", 0.7097, 0.6238, 0.5539], ["Al", 0.5195, 0.9968, 0.5666], ["O", 0.3284, 0.6671, 0.6171], ["O", 0.7589, 0.0688, 0.8053], ["O", 0.1317, 0.1239, 0.9846], ["O", 0.1489, 0.0172, 0.6789], ["O", 0.4917, 0.1075, 0.6138], ["O", 0.2259, 0.5473, 0.9553], ["O", 0.6181, 0.6211, 0.477], ["Hf", 0.7271, 0.087, 0.6233], ["O", 0.3419, 0.6263, 0.8101], ["O", 0.7989, 0.708, 0.6641], ["Hf", 0.6618, 0.3706, 0.7088], ["O", 0.8651, 0.3696, 0.4699], ["Hf", 0.474, 0.5951, 0.7565], ["Hf", 0.7463, 0.8876, 0.9067], ["Hf", 0.1936, 0.5132, 0.8157], ["O", 0.4653, 0.3325, 0.5693], ["O", 0.0204, 0.388, 0.5819], ["O", 0.7171, 0.2238, 0.8802], ["O", 0.878, 0.0371, 0.674]]}, "definitions": "The barrier for holes is the channel's valence edge less the insulator's, and that for electrons is the insulator's conduction edge less the channel's. By our own rule, the glass's valence edge passes over one filled level for every 20 anions, which in oxides usually puts it 0.2 to 0.7 eV under the highest, and with nitrogen can put it further. Its conduction edge passes over up to as many empty levels that are spread over fewer than ten atoms.", "run_times": ["r²SCAN and HSE06 on the channel's crystal in our DFT code (8 atoms): 26 s on 16 vCPUs (Intel Xeon).", "melt, quench and vibrations of the glass with PET-MAD, 6 runs (112 atoms): 1,629 to 2,533 s each on 4 vCPUs (AMD EPYC).", "r²SCAN relaxation of the glass in our DFT code, 6 runs (112 atoms): 223 to 724 s each on 16 vCPUs (AMD EPYC, Intel Xeon).", "levels of the glass in our DFT code, once with HSE06 and twice with dielectric-dependent PBE0, 6 runs (112 atoms): 414 to 774 s each on 16 vCPUs (AMD EPYC, Intel Xeon).", "melt and quench of the insulator on the channel with PET-MAD, 10 runs (216 atoms): 553 to 1,271 s each on 16 vCPUs (AMD EPYC, Intel Xeon).", "r²SCAN relaxation of the stack in our DFT code, 10 runs (216 atoms): 105 to 468 s each on 16 vCPUs (AMD EPYC, Intel Xeon)."]}